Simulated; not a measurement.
{"formula": "NiRhCu", "space_group": "P2_1/m", "property": "plasma frequency and Fermi velocity", "method": {"name": "r²SCAN", "program": "The DFT code and BoltzTraP2 26.3.1", "known_error": "In our tests on 28 metals, its plasma frequencies missed the measured ones by 13% in the median and were mostly too high, most of all in the magnets Fe and FeSn, at 1.7 and 2.6 times the measured."}, "notes": ["BoltzTraP2 interpolated the bands from 1963 irreducible k-points. The sums over the Fermi surface are at 300 K, without spin–orbit coupling. The plasma frequency is Drude's, unscreened. All electrons are taken to have one mean free path λ, which isn't calculated. Correlations that make electrons heavier are left out.", "These are the figures of the magnetic order that is given, and can change much with that order.", "The remaining notes are on the crystal's structure and ground state.", "r²SCAN can give a metal moments that are too large, or that the real one lacks, and can choose the wrong order."], "values": {"plasma_frequency_eV": 5.14, "rms_fermi_velocity_1e5_m_per_s": 3.75, "resistivity_times_mean_free_path_1e-16_ohm_m2": 8.08, "lowest_plasma_frequency_eV": 4.64, "highest_plasma_frequency_eV": 5.72, "resistivity_times_mean_free_path_along_best_axis_1e-16_ohm_m2": 6.89, "resistivity_times_mean_free_path_along_worst_axis_1e-16_ohm_m2": 9.44, "spin_polarisation_of_current_percent": 6}, "structure": {"cell": {"a": 4.419, "b": 2.612, "c": 6.295, "beta": 90.73}, "sites": [["Ni", "2e", 0.0843, 0.25, 0.1648], ["Rh", "2e", 0.4083, 0.25, 0.8322], ["Cu", "2e", 0.7575, 0.25, 0.5065]], "relaxed_in": "r²SCAN", "starting_structure": "a calculated one from the Alexandria database"}, "ground_state": {"method": "r²SCAN", "program": "dft", "energy_above_hull_meV_per_atom": 45, "magnetic_order": "ferromagnetic"}, "notes_on_the_results": {"notes": ["The plasma frequency is 5.72 eV along b, 4.99 at 18° from [10−1] and 4.64 at 2° from [101], with a root mean square of 5.14.", "The resistivity times λ is 6.89 × 10⁻¹⁶ Ω m² along b, 8.33 at 17° from a and 9.44 at 17° from the normal to the ab plane, with a harmonic mean of 8.08.", "The mean plasma frequency is 3.73 eV for the majority spin and 3.53 eV for the minority spin, which add in squares. In these sums the two spins have 0.22 and 0.65 states per eV and atom, with root-mean-square velocities of 5.48 and 2.97 × 10⁵ m/s. With one relaxation time, the current's spin polarisation is 6%, in favour of the majority spin."]}, "run_times": {"this_property": ["r²SCAN single point with band energies, 9 runs (6 atoms, 1,260 k-points, spin-polarised): from 13 s (bands at 371 k-points) to 29 s (bands at 320 k-points) on 16 vCPUs (AMD EPYC), summing to 3.4 min.", "BoltzTraP2, band interpolation and Boltzmann transport, 3 runs (6 atoms, 17 bands): from 16 s (280 irreducible k-points) to 31 s (1,963 irreducible k-points) on 4 vCPUs (Intel Xeon), summing to 67 s.", "Together these used 58 vCPU-minutes."]}}